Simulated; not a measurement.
{"formula": "CuGeO3", "space_group": "Pmma", "property": "the electronic and static permittivities, Born charges and optical vibrations at Γ", "method": {"name": "the dielectric response, starting from the crystal as relaxed in r²SCAN+rVV10", "program": "our DFT code", "run_in": "PBEsol+U", "as_run": ["Perturbation theory here doesn't take r²SCAN+rVV10 with spin, so the crystal was relaxed again in PBEsol+U, with a U of 7 eV on Cu. Its cell is then 3.2% larger, and its gap on the k-mesh is 2.11 eV."], "by_quantity": ["birefringence: PBEsol+U, of the electrons alone, at long wavelengths, on the crystal relaxed again in that, with a U of 7 eV on Cu; in size", "electronic permittivity, static permittivity: PBEsol+U, on the crystal relaxed again in that, with a U of 7 eV on Cu", "refractive index: PBEsol+U, of the electrons alone, at long wavelengths, on the crystal relaxed again in that, with a U of 7 eV on Cu"], "in_general": "Perturbation theory gives the electronic permittivity and Born charges, without dispersion corrections. Where it can't take the ground state's functional, the crystal is relaxed in another. Harmonic vibrations give the ions' part. Against measurements, r²SCAN's electronic permittivity was typically 5% off (HSE06's 2%), at worst 31% high or 66% low, and the top frequency 3%. Across 120 crystals, r²SCAN's static permittivity was typically 4% off below 20, and 21% above. Our DFT code gives the electrons' response and force constants. A repeat uses VASP. Our own scripts take slopes where VASP gives only forces or Berry phases, impose symmetry and sum rules, find the modes, and apply Gonze and Lee's formulas.", "caveats": ["In our tests on other crystals, without a U, PBEsol's electronic permittivity was typically 10% above measurement, and more at narrow gaps."]}, "notes": ["Our DFT code calculated the response to a field and the vibrations at Γ by perturbation theory in PBEsol+U, for the relaxed crystal, in its magnetic order."], "structure": {"cell": {"a": 8.23, "b": 2.947, "c": 4.819}, "sites": [["Cu", "2a", 0, 0, 0], ["Ge", "2f", 0.25, 0.5, 0.4337], ["O", "2e", 0.25, 0, 0.6403], ["O", "4j", 0.0776, 0.5, 0.2222]], "relaxed_in": "r²SCAN+rVV10", "starting_structure": "a measured one from the Crystallography Open Database"}, "values": {"electronic_permittivity": 4.12, "static_permittivity": 7.7, "refractive_index": 2.031, "birefringence": 0.246, "lowest_optical_vibration_at_Γ_in_cm⁻¹": 33, "highest_vibration_at_Γ_without_the_longitudinal_shift_in_cm⁻¹": 837, "highest_vibration_at_Γ_with_the_longitudinal_shift_in_cm⁻¹": 837}, "notes_on_the_results": {"notes": ["Perturbation theory here doesn't take r²SCAN+rVV10 with spin, so the crystal was relaxed again in PBEsol+U, with a U of 7 eV on Cu. Its cell is then 3.2% larger, and its gap on the k-mesh is 2.11 eV. In our tests on other crystals, without a U, PBEsol's electronic permittivity was typically 10% above measurement, and more at narrow gaps.", "Electronic permittivity ε∞, with the ions held: 3.84 along a, 4.77 along b and 3.76 along c, with a mean of 4.12. Well below the gap and above the vibrations, the mean gives a refractive index of 2.031, and the birefringence is 0.246.", "Born charges in e, as means over directions: Cu +1.90 (principal values +1.30, +1.93 and +2.46), Ge +3.35 (principal values +2.76, +3.59 and +3.71), O1 −1.87 (principal values −2.62, −1.62 and −1.37), O2 −1.69 (principal values −2.31, −1.72 and −1.05).", "Static permittivity, with the ions free and the cell held: 8.63 along a, 7.72 along b and 6.68 along c, with a mean of 7.68. Of the 3.55 that the ions add to the mean, 0.65 comes from the vibration at 523 cm⁻¹ (kinetic energy 73% O and 25% Cu), 0.62 from that at 192 cm⁻¹ (58% O and 39% Cu) and 0.36 from that at 269 cm⁻¹ (75% O and 23% Cu). The lowest vibration that adds 0.1 or more is at 33 cm⁻¹ (63% Cu and 29% O), and adds 0.12. The polar vibrations' mean frequency, weighted by what each adds and taken over inverse squares, is 146 cm⁻¹.", "Optical vibrations at Γ, without the longitudinal shift, run from 33 to 837 cm⁻¹, and number 27. The lowest one's kinetic energy is 63% Cu and 29% O, and the highest one's 86% O and 14% Ge. With the field that a long polar wave brings, the polar vibrations reach 833 cm⁻¹ at most, so the highest frequency is still the 837 of one that isn't polar."]}, "run_times": {"this_calculation": ["Our DFT code, PBEsol+U single point, 4 runs (20 atoms, spin-polarised): from 10 s (24 k-points, light settings) to 36 s (54 k-points) on 4 vCPUs, summing to 75 s.", "Our DFT code, PBEsol+U search for the lowest filling of the orbitals, 2 runs (20 atoms, 12 k-points, spin-polarised, light settings): 7 to 9 s each on 4 vCPUs.", "Our DFT code, PBEsol+U relaxation, 2 runs (20 atoms, spin-polarised): 41 s (180 k-points, 2 steps) and 2.3 min (54 k-points, 11 steps) on 16 vCPUs (Intel Xeon).", "Our DFT code, PBEsol+U single point with band energies, 3 runs (20 atoms, 180 k-points, spin-polarised): from 9 s (bands at 6 k-points) to 19 s (bands at 22 k-points) on 16 vCPUs (AMD EPYC), summing to 44 s.", "Our DFT code, PBEsol+U DFPT Γ-point phonons, permittivity and Born charges with their ground state (20 atoms, 72 k-points, 288-point k-mesh for the field's response in a reduced basis, spin-polarised): 13 min on 16 vCPUs (AMD EPYC).", "Together these used 4.4 vCPU-hours."]}}